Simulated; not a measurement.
{"property": "adsorption energy", "adsorbate": "H2O", "adsorbate_name": "water", "adsorbate_formula": "H2O", "surface": "θ-TaN(0001), with a full layer of NH in the places of the next N", "series": ["Adsorption of the hydrides of C, N, O and F on θ-TaN(0001), with a full layer of NH in the places of the next N, changing the element", "Adsorption of water and the alcohols, ROH, on θ-TaN(0001), with a full layer of NH in the places of the next N, changing the group R", "Adsorption of OHx on θ-TaN(0001), with a full layer of NH in the places of the next N, changing the number of H", "Adsorption of oxidants on θ-TaN(0001), with a full layer of NH in the places of the next N, changing the oxidant", "Adsorption of H2O on NHx-ended nitrides, changing the nitride"], "definition": "The energy of the slab with one adsorbate, less those of the relaxed clean slab and the free adsorbate, so that a negative one means binding. It has no zero-point, thermal or spin–orbit term.", "method": "Plane-wave PAW DFT, with a dipole correction and Gaussian smearing of 0.2 eV, extrapolated to none. r²SCAN+rVV10 relaxed the slabs at a cutoff of 570 eV with a shifted 2×2 mesh, and their energies are single points with a shifted 3×3 mesh. rev-vdW-DF2 and vdW-DF2 each relaxed the lowest structure and its references again, with no search of its own (so a looser form may be lower in it) and with the slab scaled to its own lattice, at 510 eV (570 for vdW-DF2). The free adsorbate is in a box, at Γ with 0.01 eV of smearing. The DFT code's cutoffs are the middle of a smooth edge, and its single points have its search for lower electronic states. The slab's runs have no spin.", "slab": "The slab was cut from the bulk crystal, with 7 atomic layers, and Ta outermost on both sides. The lowest 3 are held at the bulk's places. Its cell has 48 Ta, 48 N and 12 H, and one adsorbate on one side, which is 1.12 per nm².", "search": "The learned potential PET-MAD with D3 and another learned potential proposed poses from 208 starts and 24 further moves. DFT took a few steps in 10 trials, and went on to relax 4. The search was for the whole molecule, and didn't look for its reactions, whose products may lie much lower. Starts were put in contact, so a barrier may lie between the gas and a structure here.", "known_errors": "This sort of face wasn't checked against measurements. On others r²SCAN+rVV10 mostly bound small adsorbates too strongly, with mean errors of 23% for atoms, radicals and CO on bare metals, 31% for other molecules there and 41% on bare conducting compounds. Against the RPA on its own structures, on Cu, Ru, Mo and TiN, r²SCAN+rVV10 bound molecules more strongly by 0.42 eV on average (44%, in 38 cases), and atoms and radicals by 0.45 eV (12%, in 17). rev-vdW-DF2 did so by 21% and 13%. In 70 random cases, two searches that were at least as thorough as this one differed by over 0.05 eV in five (by up to 1.2 eV, or about 50%), and in a sixth only one of them found a minimum with the molecule whole. So a lower structure is missed in a few per cent or more. In 25 cases, 1.3 to 2 times the area moved the energy by 0.02 eV on average (1%), and 0.19 at most. On ten metallic faces two more held layers moved CO's and O's energies by 0.06 eV on average (2%), and by 0.13 at most.", "notes": ["θ-TaN has the structure of WC, and isn't the usual hexagonal phase, ε. Barrier films are mostly cubic or amorphous. The full, ordered layer is an idealised ending."], "adsorption_energy_eV": {"r²SCAN+rVV10": -0.32, "rev-vdW-DF2": -0.24, "vdW-DF2": -0.23}, "agreement": "The 3 functionals agree on the sign. They span 0.09 eV, or 28% of r²SCAN+rVV10's value.", "in_r²SCAN+rVV10": {"geometry": {"about": "A bond here is a distance within 0.4 Å of the sum of two covalent radii, or 0.3 Å with H.", "binding": "No atom of it is within bonding distance of the surface. It donates 1 hydrogen bond.", "hydrogen_bonds_ang": [{"adsorbate O–H···N": 2.33}], "height_of_its_lowest_O_over_the_outermost_N_ang": 2.61, "its_most_changed_bonds_free_and_adsorbed_ang": {"O–H": [[0.96, 0.97], [0.96, 0.961]]}, "largest_move_in_the_slab_but_for_H_ang": {"N": 0.02}, "shortest_distance_to_its_periodic_images_ang": 9.28}, "parts_of_the_energy_eV": {"straining_the_slab": 0.05, "straining_the_adsorbate": 0.0, "joining_the_two_in_those_shapes": -0.37}, "rVV10's_term_within_the_whole_eV": -0.11, "bader_charges_e": {"net_on_the_adsorbate's_atoms": -0.02, "at_its_closest_bonds_before_and_after": {"adsorbate H (which had bonds to 1 O)": [0.57, 0.6], "surface N (which had bonds to 1 H and 3 Ta)": [-1.43, -1.45]}}, "dipole_of_the_free_adsorbate_debye": 1.84, "work_function_clean_and_covered_eV": [2.97, 3.36], "d_band_centre_of_the_clean_site_from_the_fermi_level_eV": {"Ta": 2.13}, "vibrations": {"about": "Harmonic and unscaled. The slab is fixed. Modes against the surface are rough, and those under 100 cm⁻¹ aren't listed.", "free_per_cm": [3914, 3808, 1639], "adsorbed_per_cm": [3859, 3663, 1629, 518, 294, 165, 129], "change_of_zero_point_energy_on_adsorption_eV": 0.06}, "other_relaxed_structures": [{"binding": "No atom of it is within bonding distance of the surface, and it has no ordinary hydrogen bond.", "energy_from_the_same_zero_eV": -0.31}], "structure": {"about": "In Å, from the slab's nearest atom, with z along the outward normal.", "cell_ang": [[10.15, 0.0, 0.0], [-5.075, 8.79, 0.0], [0.0, 0.0, 28.0]], "adsorbate": ["O 0.93 -1.65 1.61", "H 0.05 -1.60 1.98", "H 0.78 -1.63 0.65"], "nearest_atoms_of_the_slab": ["H 0.00 0.00 0.00", "H 0.00 -3.26 0.00", "H 2.67 -1.64 0.00", "N 0.01 -0.16 -1.00", "N 0.01 -3.12 -1.00", "N 2.57 -1.64 -1.01", "H -2.55 -1.64 0.01", "Ta -0.83 -1.64 -2.22", "Ta 1.70 -0.18 -2.24", "Ta 1.70 -3.10 -2.24", "H 2.55 1.28 0.01", "H 2.55 -4.56 0.01", "N -2.53 -1.64 -1.00", "N 2.55 1.29 -1.01", "N 2.55 -4.57 -1.01"]}}, "as_the_other_functionals_relaxed_it": {"rev-vdW-DF2": {"lattice_longer_by_percent": 0.3, "distance_from_its_H_to_H_ang": 1.93}, "vdW-DF2": {"lattice_longer_by_percent": 2.7, "binding": "No atom of it is within bonding distance of the surface, and it has no ordinary hydrogen bond.", "distance_from_its_H_to_H_ang": 2.01}}, "orbital_levels_from_the_vacuum_eV": {"about": "An empty level within 1.2 eV of the vacuum is left out.", "r²SCAN+rVV10": {"free_adsorbate": {"highest_filled": -7.59}}}, "runs_below": "They are those on the slab with its adsorbate, and any that ran out of memory. The references' had like inputs, and are left out with their warnings. The first steps were stopped after six on purpose, which the DFT code can call a failure.", "run_times": ["relaxations with a learned potential, and not DFT (111 atoms): 11 s on one shared H100.", "search for poses with the learned potential PET-MAD-S 1.6.0 and D3 (111 atoms): 436 s on 16 vCPUs (Intel Xeon).", "r²SCAN+rVV10 first steps from several poses in the DFT code, 3 runs (111 atoms): 679 to 1,032 s each on 8 vCPUs (AMD EPYC).", "r²SCAN+rVV10 relaxation, 3 runs (111 atoms): 130 to 434 s each on 8 vCPUs (AMD EPYC).", "r²SCAN+rVV10 forces at displaced structures, for vibrations, in the DFT code (111 atoms): 2,138 s on 8 vCPUs (AMD EPYC).", "run in the DFT code that needed more memory, 2 runs: 782 to 1,082 s each on 8 vCPUs (AMD EPYC).", "r²SCAN+rVV10 single point (111 atoms): 483 s on 16 vCPUs (AMD EPYC).", "r²SCAN+rVV10 single point, 3 runs (111 atoms): 509 to 637 s each on 8 vCPUs (AMD EPYC).", "rev-vdW-DF2 relaxation (111 atoms): 446 s on 8 vCPUs (AMD EPYC).", "rev-vdW-DF2 single point (111 atoms): 241 s on 8 vCPUs (Intel Xeon).", "vdW-DF2 relaxation (111 atoms): 540 s on 8 vCPUs (AMD EPYC).", "vdW-DF2 single point (111 atoms): 223 s on 8 vCPUs (AMD EPYC)."]}